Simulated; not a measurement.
{"step": "AlH2Cl* → AlH2* + Cl*", "face": "CoAl(110)", "about": "Part of a network of reactions for the thermal atomic layer deposition of CoAl on itself. The slab was cut from the crystal at rev-vdW-DF2's lattice (a = 2.839 Å), and is 6.2 Å thick, with its lowest 50% of atoms held and Al and Co outermost. It's the face that NiAl and RhAl have lowest in rev-vdW-DF2, and its surface energy is 5% above that of CoAl's own lowest, (210), at the middle of the film's range of chemical potentials. In rev-vdW-DF2's tests of this slab with Cl, CO and an adatom, a finer k-mesh than the energies' moved an energy of adsorption by up to 0.02 eV (0.8%), a wider cell (where the site was the same) by 0.006 eV (0.3%), and more held layers by 0.04 eV (1.9%), where the percentages are of those energies' mean size. The clean slab has no moment in rev-vdW-DF2, but r²SCAN+rVV10 has a magnetic state that is 41 meV an atom lower, which isn't used.", "method": "Plane-wave PAW DFT in our DFT code. rev-vdW-DF2 made the structures and vibrations, from starts that learned potentials proposed, and r²SCAN+rVV10, optB88-vdW and RPBE are single points on those structures. optB88-vdW is close kin to rev-vdW-DF2, so their agreement shows little, and RPBE has no dispersion, so it binds large fragments too weakly. A star marks what is adsorbed. Each fragment is alone in its cell on a clean face, where a film that grows is crowded and rough. Energies are electronic, with no zero-point energy unless they say so. The slab is Al32Co32, with its lowest 32 atoms held, in a cell of 0.91 nm² by 22.5 Å, with a dipole correction. Its k-mesh is 2×2 shifted for structures and 3×3 shifted for energies, which are extrapolated from a Gaussian smearing of 0.2 eV. Each energy had a search for lower electronic states. rev-vdW-DF2's also tested for a magnet, and the other methods have spin only where it found one. Wavenumbers are with the slab held still, so by the reduced mass the stretch of a bond to one of its atoms is too low, by up to about half where that atom is much the lighter. Reactants and products are each at their lowest found, and apart, from runs that aren't among those timed here. Free molecules and solids were relaxed in rev-vdW-DF2 too, in cells and meshes of their own, and each method has one cutoff for them and the slab. Atoms count as bonded within 1.22 times the sum of their covalent radii plus 0.1 Å, and hollows of different stacking aren't told apart.", "search": "The learned potential PET-MAD began 18 scans and 40 guesses with the bonds half made, and refined the lowest, which it also tried at 24 other places. Another learned potential climbed from 32 copies of the lowest tops. DFT tried 2 of the lowest paths, and a lower one may exist. Moves between sites and conformers are taken to be faster than the step. One calculator jumped between all these structures, which is the likely cause of any warning on its trajectory's energy.", "known_errors": ["Against 15 barriers of small molecules on Ru, Rh, Ir and NiAl, derived from measurements (three are those of functionals that match molecular beams, one of them RPBE), the mean absolute error was 0.41 eV (46% of the mean size) in rev-vdW-DF2, 0.50 (55%) in r²SCAN+rVV10, 0.35 (39%) in optB88-vdW and 0.16 (18%) in RPBE. On average rev-vdW-DF2 put the 7 from the gas 0.56 eV (77%) too low, the 5 splittings on the surface 0.29 eV (31%) too low and the 3 recombinations 0.28 eV (22%) too high. In rev-vdW-DF2, 29 differences between them of over 0.2 eV (0.87 on average) were 58% off, and 86% had the right sign. So rev-vdW-DF2 missed our pass mark (0.2 eV and 25%, with differences under 50% off and 85% right in sign). RPBE met it. Trends between faces are barely tested. No measured case had a halogen, a precursor or a large ligand, or was on Mo or a silicide.", "In all 26 whole reactions that were checked against tabulated enthalpies (of metal halides, carbonyls and RuO₄), all four methods put the way from the gaseous precursor to the film too far uphill, by a mean 1.6 to 1.9 eV a molecule (47% to 57% of the mean size). Their spread doesn't show this error, and how it's shared among the steps is unknown.", "A random 162 steps were searched again on PET-MAD alone, about three times as hard and from another seed. In rev-vdW-DF2 its top was over 0.1 eV lower (about 14% of a typical barrier) in 24, and that much higher in 11. Only 10 of the lower ones were converged saddles that lead to the products, and those were at most 0.5 eV lower.", "As a test of the program alone, VASP made r²SCAN+rVV10 single points on the same structures for 1099 steps of smaller fragments without spin. Its barriers differed from our DFT code's by a mean 0.004 eV (0.6% of their mean size), and by at most 0.03."], "outcome": "The top is a saddle that was converged on DFT's forces, with a negative curvature along its mode. DFT relaxations from its two sides gave the structures before and after it. Those could stop at 0.05 eV/Å, so either may be a shelf and no true minimum.", "top_above_the_reactants_eV": {"rev-vdW-DF2": 0.89, "r²SCAN+rVV10": 1.03, "optB88-vdW": 0.82, "RPBE": 1.06, "range": "0.24 eV, 25% of their mean size (0.21 eV without RPBE)"}, "top_above_the_free_molecule_eV": {"rev-vdW-DF2": -2.64, "r²SCAN+rVV10": -3.04, "optB88-vdW": -2.52, "RPBE": -1.9, "range": "1.14 eV, 45% of their mean size (0.52 eV without RPBE)", "signs": "agree"}, "reaction_energy_eV": {"rev-vdW-DF2": 0.5, "r²SCAN+rVV10": 0.54, "optB88-vdW": 0.49, "RPBE": 0.76, "range": "0.27 eV, 47% of their mean size (0.05 eV without RPBE)", "signs": "agree"}, "rates": {"about": "By transition-state theory, at kT/h over the highest in free energy of the top and the two sides, with no tunnelling, diffusion or count of equivalent paths. Where two fragments meet, a constant is per site, and is to be multiplied by both coverages. The adsorbate's atoms vibrate harmonically on a rigid slab, with imaginary modes and those under 50 cm⁻¹ raised to that, which understates the entropy of what is loosely bound.", "°C": [200, 300, 400], "forward": {"rev-vdW-DF2_zero_point_change_to_the_top_eV": 0.02, "rev-vdW-DF2_prefactor_over_the_top_at_300_°C_per_s": "1.1e+12", "log10_rate_constant_per_s": {"rev-vdW-DF2": [2.4, 4.1, 5.2], "r²SCAN+rVV10": [0.9, 2.8, 4.2], "optB88-vdW": [3.1, 4.7, 5.8], "RPBE": [0.6, 2.6, 4.0], "range": [2.5, 2.1, 1.8], "range_without_RPBE": [2.2, 1.9, 1.6]}}, "backward": {"rev-vdW-DF2_zero_point_change_to_the_top_eV": 0.0, "rev-vdW-DF2_prefactor_over_the_top_at_300_°C_per_s": "5.8e+12", "log10_rate_constant_per_s": {"rev-vdW-DF2": [8.6, 9.3, 9.9], "r²SCAN+rVV10": [7.5, 8.5, 9.1], "optB88-vdW": [9.3, 9.9, 10.3], "RPBE": [9.6, 10.1, 10.5], "range": [2.1, 1.6, 1.4], "range_without_RPBE": [1.8, 1.4, 1.2]}}, "from_the_gas": {"about": "Of an ideal gas that is trapped at every collision, and then either leaves or takes this step, on 15 sites a nm².", "collisions_per_site_and_s_at_10_Pa": [10000.0, 9100.0, 8400.0], "log10_chance_per_collision": {"rev-vdW-DF2": [0.0, 0.0, 0.0], "r²SCAN+rVV10": [0.0, 0.0, 0.0], "optB88-vdW": [0.0, 0.0, 0.0], "RPBE": [0.0, 0.0, 0.0], "range": [0.0, 0.0, 0.0], "range_without_RPBE": [0.0, 0.0, 0.0]}}}, "in_rev-vdW-DF2": {"apart": {"AlH2Cl*": "Al to 2 Al and 2 Co; H to 1 Co (×2)", "AlH2*": "Al to 2 Al and 2 Co; H to 1 Co", "Cl*": "Cl to 1 Al and 2 Co"}, "along_the_path": {"before": {"eV_against_the_top_on_the_structures_mesh": -0.07, "parting_Al1–Cl2_Å": 2.27, "bonded": "Al to 2 Al and 2 Co; Cl to 1 Al; H to 1 Co"}, "top": {"eV_against_the_top_on_the_structures_mesh": 0.0, "parting_Al1–Cl2_Å": 2.54, "bonded": "Al to 2 Al and 2 Co; Cl to 1 Al; H to 1 Co"}, "after": {"eV_against_the_top_on_the_structures_mesh": -0.38, "parting_Al1–Cl2_Å": 3.51, "bonded": "Al to 2 Al and 2 Co; Cl to 1 Al and 2 Co; H to 1 Co"}}, "at_the_top": {"bonds_to_the_slab_Å": {"Al1–Co(s)": [2.4, 2.45], "Al1–Al(s)": [2.69, 2.94], "Cl2–Al(s)": [2.4], "H4–Co(s)": [1.54]}, "own_bonds_Å": {"Al1–Cl2": 2.54, "Al1–H3": 1.58, "Al1–H4": 1.95}, "bader_charge_e": 0.02, "bader_charges_e": {"Al1": 1.89, "Cl2": -0.79, "H3": -0.68, "H4": -0.4}, "work_function_eV": {"clean": 5.0, "with_it": 5.2}, "d_band_centre_of_the_bonded_atoms_when_clean_eV": -0.72, "largest_move_of_a_slab_atom_Å": 0.13, "wavenumbers_cm-1": "72i 58 152 156 230 303 313 454 508 714 1745 1890", "structure_Å": "Al1 0.00 0.00 1.84; Cl2 -2.20 1.21 2.18; H3 0.41 -0.23 3.35; H4 -1.06 -1.57 1.38; Al(s) -1.52 1.04 -0.12; Al(s) 1.81 -1.34 -0.05; Co(s) 0.94 0.97 -0.15; Co(s) -0.69 -1.34 -0.09"}}, "notes": ["No barrier was sought between the gas and its adsorbed state."], "run_times": ["a search for a fragment's poses with the learned potential PET-MAD (68 atoms): 158 s on 16 vCPUs (AMD EPYC).", "a search for a step's saddles with the learned potential PET-MAD (68 atoms): 1,347 s on 16 vCPUs (AMD EPYC).", "rev-vdW-DF2 search for a saddle and its ends in our DFT code, with the learned potential PET-MAD choosing the steps (68 atoms): 337 s on 16 vCPUs (AMD EPYC).", "rev-vdW-DF2 relaxation of a slab in our DFT code (64 atoms): 17 s on 16 vCPUs (AMD EPYC).", "rev-vdW-DF2 single point on a slab in our DFT code, with a search for lower electronic states, 3 runs (64 to 68 atoms): 11 to 556 s each on 16 vCPUs (AMD EPYC).", "r²SCAN+rVV10 single point on a slab in our DFT code, with a search for lower electronic states, 2 runs (64 to 68 atoms): 62 to 93 s each on 16 vCPUs (AMD EPYC).", "optB88-vdW single point on a slab in our DFT code, with a search for lower electronic states, 2 runs (64 to 68 atoms): 23 to 35 s each on 16 vCPUs (AMD EPYC).", "RPBE single point on a slab in our DFT code, with a search for lower electronic states, 2 runs (64 to 68 atoms): 15 to 33 s each on 16 vCPUs (AMD EPYC).", "searches for saddles and their ends with a learned potential, and not DFT (68 atoms): 7 s on one shared H100.", "rev-vdW-DF2 force constants of an adsorbate by finite differences in our DFT code (68 atoms): 234 s on 16 vCPUs (AMD EPYC)."]}